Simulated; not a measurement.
{"formula": "ThFe2Ge2", "space_group": "I4/mmm", "property": "electric field gradients and quadrupole couplings", "method": {"name": "r²SCAN", "program": "dft", "known_error": "In our tests on 74 crystals, none a known magnet or with a U, 83 quadrupole couplings lay typically 10% from the measured ones, but small ones can be far off, and in four salts with nearly degenerate d orbitals Fe's Mössbauer splittings were mostly 1.6 to 3 times too large."}, "notes": ["The gradients are for atoms at rest. Vzz is the tensor's principal value of largest size. A coupling is the size of eQVzz/h, for the isotope's tabulated quadrupole moment Q (Stone, IAEA, INDC(NDS)-0833, 2021).", "Spin–orbit coupling is left out, which can move the gradients at and beside Th. In our tests it moved some heavy elements' by next to nothing, and Bi's in Bi₂Se₃ by over half.", "We haven't compared a gradient at Th with measurement, so the known error doesn't cover it.", "The gradients are those of the magnetic state, whose order, uneven filling of the orbitals or slight distortion can give a site a gradient or an asymmetry that the structure's symmetry forbids. Where it makes a site's atoms differ, the largest is given. An NQR line leaves out the hyperfine field of that order, which would split it.", "The remaining notes are on the crystal's structure and ground state.", "r²SCAN can give a metal moments that are too large, or that the real one lacks, and can choose the wrong order."], "caution": "Some of these results are doubtful; see the notes after them.", "structure": {"cell": {"a": 4.115, "c": 10.416}, "sites": [["Th", "2a", 0, 0, 0], ["Fe", "4d", 0, 0.5, 0.25], ["Ge", "4e", 0, 0, 0.3741]], "relaxed_in": "r²SCAN", "starting_structure": "a calculated one from the Materials Project"}, "values": {"sites": {"Th": {"Vzz_1e21_V_per_m2": -12.3, "asymmetry": 0.55, "isotope": "229Th", "quadrupole_coupling_size_MHz": 926, "highest_NQR_line_MHz": 264}, "Fe": {"Vzz_1e21_V_per_m2": -1.51, "asymmetry": 0.15}, "Ge": {"Vzz_1e21_V_per_m2": 8.88, "asymmetry": 0.21, "Vzz_axis": "along c (towards a neighbouring Ge)", "isotope": "73Ge", "quadrupole_coupling_size_MHz": 42.1, "highest_NQR_line_MHz": 6.99}}}, "ground_state": {"method": "r²SCAN", "program": "dft", "energy_above_hull_meV_per_atom": 0, "magnetic_order": "antiferromagnetic"}, "notes_on_the_results": {"notes": ["By Löwdin's projections, Ge's p orbital along the axis of Vzz holds 0.97 electrons, and the two across it 1.13 each on average. These counts move charge from anions to cations, so they compare only between sites with like neighbours, and to about 0.03 electron. In our tests an imbalance of under 0.2 electron followed the gradient poorly.", "At Th and Fe, a coarser mesh of k-points may change the gradient by up to a quarter, or by 0.04 × 10²¹ V/m² where it is small.", "The remaining notes are on the crystal's structure and ground state.", "In its magnetic order, a distortion strains the crystal by up to 1.7%, which is averaged out in the structure that is given."]}, "run_times": {"this_property": ["r²SCAN single point with electric field gradients, 2 runs (10 atoms, spin-polarised): 60 s (1,152 k-points) and 1.9 min (2,352 k-points) on 16 vCPUs (AMD EPYC).", "r²SCAN single point (10 atoms, 576 k-points, spin-polarised): 34 s on 16 vCPUs (AMD EPYC).", "Together these used 56 vCPU-minutes."]}}